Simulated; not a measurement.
{"formula": "Zr6AgBi", "space_group": "Fmmm", "property": "Bader charges", "method": {"name": "r²SCAN, with Bader's analysis of the density", "program": "our DFT code", "known_error": "In our tests on over 100 crystals, our DFT code's and VASP's mean charges of an element differed by 0.01 e in the median, and by about 0.3 e at most, in perchlorates, where our DFT code's match a calculation with all the electrons."}, "notes": ["Sites are numbered by element in the order of the structure's list, and are given only where an element's atoms differ by 0.05 e or more.", "A Bader charge is not an oxidation state: in a salt it's usually smaller, and in an alloy it also counts how the atoms share the space.", "Our own script averages the atoms' charges, and gives any maximum of the density on a bond between two like atoms of a non-metal or metalloid to those atoms.", "Electrons between the atoms, as in an electride, count as an atom's unless the density has a maximum there.", "The values leave out spin–orbit coupling."], "structure": {"cell": {"a": 6.729, "b": 7.866, "c": 13.608}, "sites": [["Zr", "8i", 0, 0, 0.2487], ["Zr", "16j", 0.25, 0.25, 0.1244], ["Ag", "4a", 0, 0, 0], ["Bi", "4b", 0, 0, 0.5]], "relaxed_in": "r²SCAN", "starting_structure": "a calculated one from the Alexandria database"}, "values": {"mean_charges_e": {"Zr": 0.41, "Ag": -1.16, "Bi": -1.32}, "charges_of_unlike_sites_e": {"Zr1": 0.28, "Zr2": 0.48}, "mean_basin_volumes_Å3": {"Zr": 20.8, "Ag": 24.6, "Bi": 30.4}}, "ground_state": {"method": "r²SCAN", "program": "our DFT code", "energy_above_hull_meV_per_atom": 81, "magnetic_order": "none"}, "run_times": {"this_property": ["Our DFT code, r²SCAN single point with Bader charges (8 atoms, 512 k-points): 32 s on 4 vCPUs (AMD EPYC)."]}}